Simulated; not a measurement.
{"material": "amorphous Ge₄₄Te₅₆", "nominal_atomic_percent": {"Ge": 44.0, "Te": 56.0}, "how_its_cells_were_made": "A learned potential (a NEP) cooled 6 melts of about 100 atoms (starting temperature 1200 K) at 0.7 to 2.1 K/ps, under 0.3 GPa, and another, PET-MAD, annealed them. VASP, in r²SCAN+rVV10 without spin, then relaxed each glass's atoms and volume at 0 K. The melts were cooled under a load, which was chosen to bring six trial glasses near their measured densities. So fast a quench leaves more disorder than a real glass has, and the composition may really crystallise or unmix.", "cell": "Number 5 of 6. One cell's values scatter about the glass's.", "atoms_in_the_cell": {"Ge": 44, "Te": 56}, "structure": {"method": "A learned potential's quench, last relaxed in r²SCAN+rVV10 by our DFT code.", "cubic_cell_side_angstrom": 14.772, "positions_angstrom": {"Ge": [[14.04, 8.58, 13.93], [9.19, 3.05, 9.88], [10.13, 12.49, 7.99], [6.94, 13.99, 11.65], [6.43, 0.59, 0.11], [6.81, 8.08, 11.05], [1.95, 11.04, 13.37], [13.05, 13.57, 1.95], [6.09, 6.12, 4.41], [2.11, 4.26, 4.73], [1.47, 8.31, 2.46], [13.67, 9.01, 9.42], [0.64, 14.26, 8.65], [11.01, 12.71, 5.7], [5.39, 8.81, 13.01], [3.64, 12.22, 6.19], [5.24, 11.11, 14.09], [8.48, 2.46, 2.48], [5.21, 9.83, 3.57], [4.32, 3.37, 0.23], [13.7, 5.35, 7.78], [4.79, 13.19, 2.43], [3.31, 2.39, 8.57], [12.24, 1.77, 7.41], [12.08, 6.31, 2.45], [12.64, 11.2, 2.54], [3.9, 8.52, 6.8], [7.88, 6.51, 2.72], [8.91, 14.49, 8.79], [9.2, 9.84, 3.31], [2.59, 1.66, 5.17], [2.1, 2.13, 14.71], [1.2, 5.77, 8.91], [2.74, 6.54, 13.44], [14.48, 4.82, 3.71], [12.89, 2.15, 0.14], [6.83, 5.18, 8.47], [10.12, 6.69, 10.56], [0.65, 14.31, 1.96], [12.15, 5.52, 11.34], [8.36, 9.92, 10.27], [0.25, 14.36, 12.42], [2.02, 10.57, 9.3], [11.65, 0.21, 3.33]], "Te": [[10.66, 10.42, 1.08], [10.05, 7.29, 4.07], [2.93, 8.75, 11.93], [11.49, 7.63, 0.02], [12.22, 7.49, 7.75], [0.59, 3.0, 12.72], [12.92, 14.64, 9.66], [14.61, 11.72, 11.9], [11.38, 2.64, 2.48], [2.19, 14.0, 4.06], [0.07, 10.47, 1.43], [9.4, 13.76, 3.87], [7.38, 8.77, 1.52], [4.58, 0.93, 6.67], [3.79, 5.58, 3.14], [6.14, 12.19, 4.61], [4.06, 12.2, 12.03], [8.23, 11.65, 12.17], [2.19, 14.18, 14.55], [12.11, 11.96, 9.58], [0.69, 6.45, 0.34], [4.6, 10.64, 8.27], [9.47, 0.53, 11.21], [1.11, 8.32, 7.87], [11.63, 4.83, 13.76], [12.97, 14.51, 5.6], [12.23, 10.48, 5.03], [9.28, 6.07, 8.16], [5.0, 1.64, 13.01], [14.08, 7.53, 4.02], [14.21, 7.11, 11.39], [2.6, 10.06, 4.82], [10.72, 9.17, 11.07], [8.2, 6.23, 12.25], [12.46, 14.24, 14.34], [3.12, 4.87, 7.09], [12.66, 4.15, 5.64], [5.16, 6.56, 14.41], [6.98, 12.76, 0.46], [3.62, 10.85, 1.32], [8.59, 10.44, 7.7], [6.44, 13.82, 8.99], [5.31, 1.65, 2.23], [6.49, 3.08, 9.89], [2.38, 14.65, 10.48], [5.08, 6.94, 9.39], [0.84, 1.81, 7.28], [12.78, 3.62, 9.68], [6.47, 8.33, 5.69], [8.95, 1.13, 0.18], [9.46, 1.85, 7.31], [0.26, 2.13, 1.99], [2.84, 4.39, 11.92], [6.73, 4.2, 5.99], [0.79, 12.06, 7.27], [8.32, 4.7, 0.99]]}}, "density": {"method": "The volume that VASP's r²SCAN+rVV10 gave after the learned potential's quench.", "known_error": "It was about 4% under the measured density in 32 chalcogenide glasses and films.", "g_per_cm3": 5.33}, "thermal_conductivity": {"method": "Calculated by the harmonic theory of Allen and Feldman, in r²SCAN+rVV10 without spin, by our plane-wave PAW DFT code. That relaxed the cell's atoms again at its volume, to 0.003 eV/Å, and found its force constants by perturbation theory, at 300 eV and Γ. They were interpolated to 4×4×4 wavevectors. The long-ranged forces of the Born charges are left out in this cell, where the filled and empty levels at that k-point, which may be a defect's, lie within 0.5 eV, and the levels there are smeared by 0.05 eV. A mode's diffusivity sums its couplings to the others by the heat flux, and we gave that sum's delta function a Gaussian's standard deviation of 0.31 meV, which is four spacings of the lower half of the modes. The modes have Bose–Einstein statistics, and the structure is frozen at every temperature. Anharmonicity, the long free paths of sound waves, any electrons' heat and a film's interfaces are left out.", "known_error": "It usually reads low, and it failed its check on changes. For about 35 chalcogenide glasses and films at room temperature, it gave a median of about 0.75 of the measured value, and 0.6 to 1.15 for eight in ten. Most bulk selenides read about 0.7, as did Ge₂Sb₂Te₅, the best-measured film, while one laboratory's films and two Te-rich glasses mostly read high. It followed the changes among bulk Ge–Ga–Se glasses, but among like tellurides it did worse than assuming none. Other temperatures are unchecked, and many such glasses soften or crystallise below 600 K.", "at_300_k_w_per_m_k": 0.14, "along_x_y_and_z_at_300_k_w_per_m_k": [0.144, 0.153, 0.124], "by_temperature_w_per_m_k": {"100 K": 0.131, "150 K": 0.137, "200 K": 0.139, "250 K": 0.14, "300 K": 0.14, "400 K": 0.141, "500 K": 0.141, "600 K": 0.141}}, "notes_on_the_results": {"remarks": ["4 of the 6 melts showed Bragg peaks at first, and ended amorphous only when cooled again, faster."]}, "run_times": ["r²SCAN+rVV10 relaxation, perturbation theory and Allen–Feldman sums in our DFT code (100 atoms): 1,044 s on 16 vCPUs (AMD EPYC)."]}